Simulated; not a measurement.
{"formula": "Na3Ag3CdBr8", "space_group": "R-3m", "property": "Bader charges", "method": {"name": "r²SCAN+rVV10, with Bader's analysis of the density", "program": "our DFT code", "known_error": "In our tests on over 100 crystals, our DFT code's and VASP's mean charges of an element differed by 0.01 e in the median, and by about 0.3 e at most, in perchlorates, where our DFT code's match a calculation with all the electrons."}, "notes": ["Sites are numbered by element in the order of the structure's list, and are given only where an element's atoms differ by 0.05 e or more.", "A Bader charge is not an oxidation state: in a salt it's usually smaller, and in an alloy it also counts how the atoms share the space.", "Our own script averages the atoms' charges, and gives any maximum of the density on a bond between two like atoms of a non-metal or metalloid to those atoms.", "The remaining notes are on the crystal's structure and ground state.", "r²SCAN+rVV10 puts Cu's and Ag's filled d levels too high, so such a compound's gap is typically 1 to 2 eV too narrow, and can close."], "structure": {"cell": {"a": 8.191, "c": 20.149}, "sites": [["Na", "9d", 0.5, 0, 0.5], ["Ag", "9e", 0.5, 0, 0], ["Cd", "3a", 0, 0, 0], ["Br", "6c", 0, 0, 0.252], ["Br", "18h", 0.1622, 0.8378, 0.0789]], "relaxed_in": "r²SCAN+rVV10", "starting_structure": "a calculated one from the Alexandria database"}, "values": {"mean_charges_e": {"Na": 0.87, "Ag": 0.54, "Cd": 1.08, "Br": -0.66}, "charges_of_unlike_sites_e": {"Br1": -0.7, "Br2": -0.65}, "mean_basin_volumes_Å3": {"Na": 9.4, "Ag": 20.0, "Cd": 17.0, "Br": 35.3}}, "ground_state": {"method": "r²SCAN+rVV10", "program": "our DFT code", "energy_above_hull_meV_per_atom": 14, "magnetic_order": "none"}, "notes_on_the_results": {"notes": ["The remaining notes are on the crystal's structure and ground state.", "The crystal's relaxation began in space group C2/m with 15 atoms in the primitive cell, and ended within 0.03 Å of the higher symmetry of space group R-3m."]}, "run_times": {"this_property": ["Our DFT code, r²SCAN+rVV10 single point with Bader charges (15 atoms, 5×5×5 k-mesh): 86 s on 4 vCPUs (Intel Xeon)."]}}